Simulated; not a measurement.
{"material": "amorphous Be₀.₉Ba₀.₁O₁ on 4H-SiC", "family": "amorphous insulators on GaN and silicon carbide", "design": {"channel": "4H-SiC", "host": "Be", "guest": "Ba", "share": 0.1, "nitrogen": 0}, "what": "one periodic stack of amorphous Be₀.₉Ba₀.₁O₁ and 4H-SiC(0001), with two interfaces", "formula": "Ba7Be59C120H24O78Si120", "method": "Quenched from the melt with the learned potential PET-MAD, and partly relaxed in r²SCAN with the channel's inner planes held. The barriers use this stack's line-up, HSE06 edges for the channel, and dielectric-dependent PBE0 edges for the vibrating glass. The channel is two mirrored halves, whose backs are capped with hydrogen and face each other across a gap.", "check_against_measurements": {"summary": "Barriers for holes were compared with 18 photoemission values from three groups, mostly of simple oxides on GaN. A change of insulator within one group's values was 0.63 eV off, against 1.03 eV for predicting no change, but among the metal oxides alone it was hardly better than predicting no change. Barriers for electrons failed the same check (1.6 eV off, no better than no change), and oxynitrides, the interface's own dipole and the other properties are unchecked.", "properties": {"barrier for holes": {"bar": "missed, with an error in a change of 0.63 eV, where 0.5 was allowed and predicting no change gives 1.03", "least_change_taken_as_resolved": "0.65 eV"}}, "failed": {"barrier for electrons": "an error in a change of 1.63 eV, against a bar of 0.50 and 1.60 for predicting no change"}}, "known_limit": "Against 12 measured cases on GaN and SiC, ten of this method's conduction edges were within about 0.8 eV, as often high as low. MgO's was about 3 eV too low, and that of an oxide of Al and Ti 1.5 eV too high. So a change in the barrier for electrons between insulators was no better than predicting none.", "caveats": ["By our own rule, a cell is partly crystallised if its cations' strongest Bragg peak is over half a perfect crystal's. Glassy ones have 0.15 to 0.4 of it, and some lie between.", "The hybrid's gaps of these glasses can miss those of real films by about 2 eV either way. Silica's is 9.9 eV against a measured 8.9 (Afanas'ev and Stesmans, 2000), and MgO's barriers on GaN are 2.3 eV for holes and 0.1 for electrons, against a measured 1.2 and 2.8 (Supardan and colleagues, 2019)."], "quench_ps": 14.4, "partly_crystallised": false, "strongest_bragg_peak_of_the_cations": 0.157, "barriers_ev": {"electrons": 1.589, "holes": 2.705}, "r2scan_gap_at_one_k_point_ev": 2.784, "largest_force_left_ev_angstrom": 0.034, "structure_from_learned_potential": {"lattice_angstrom": [[9.228, 5.328, 0.0], [-9.228, 5.328, 0.0], [0.0, 0.0, 45.635]], "sites_fractional": [["Si", 0.0064, 0.5041, 0.601], ["Si", 0.1723, 0.8335, 0.6], ["Si", 0.0003, 0.9977, 0.6022], ["Si", 0.1662, 0.3341, 0.6015], ["Si", 0.3442, 0.6642, 0.6011], ["Si", 0.3321, 0.1629, 0.6013], ["Si", 0.5061, 0.4993, 0.5991], ["Si", 0.6724, 0.8361, 0.6016], ["Si", 0.5005, 0.0075, 0.5996], ["Si", 0.6693, 0.337, 0.5989], ["Si", 0.8348, 0.6678, 0.5994], ["Si", 0.8285, 0.1675, 0.6017], ["C", 0.1744, 0.6665, 0.5873], ["C", 0.3332, 0.0002, 0.5855], ["C", 0.1665, 0.1671, 0.5883], ["C", 0.3361, 0.497, 0.5868], ["C", 0.5045, 0.8376, 0.5883], ["C", 0.4997, 0.3309, 0.5863], ["C", 0.6686, 0.6694, 0.5859], ["C", 0.8355, 0.0036, 0.5876], ["C", 0.6679, 0.1696, 0.5859], ["C", 0.8387, 0.5029, 0.5867], ["C", 0.0034, 0.8331, 0.5869], ["C", 0.9988, 0.3334, 0.5879], ["Si", 0.1682, 0.6665, 0.5456], ["Si", 0.3331, 0.0001, 0.5449], ["Si", 0.1664, 0.1666, 0.5461], ["Si", 0.3334, 0.4992, 0.5454], ["Si", 0.5007, 0.8341, 0.5459], ["Si", 0.4993, 0.3323, 0.5451], ["Si", 0.667, 0.6676, 0.545], ["Si", 0.8337, 0.0008, 0.546], ["Si", 0.667, 0.167, 0.545], ["Si", 0.8347, 0.5006, 0.5452], ["Si", 0.0006, 0.8336, 0.5455], ["Si", 0.9993, 0.3329, 0.5459], ["C", 0.1667, 0.5, 0.5317], ["C", 0.3333, 0.8333, 0.5317], ["C", 0.1667, 1.0, 0.5317], ["C", 0.3333, 0.3333, 0.5317], ["C", 0.5, 0.6667, 0.5317], ["C", 0.5, 0.1667, 0.5317], ["C", 0.6667, 0.5, 0.5317], ["C", 0.8333, 0.8333, 0.5317], ["C", 0.6667, 1.0, 0.5317], ["C", 0.8333, 0.3333, 0.5317], ["C", 0.0, 0.6667, 0.5317], ["C", 0.0, 0.1667, 0.5317], ["Si", 0.1667, 0.5, 0.4902], ["Si", 0.3333, 0.8333, 0.4902], ["Si", 0.1667, 1.0, 0.4902], ["Si", 0.3333, 0.3333, 0.4902], ["Si", 0.5, 0.6667, 0.4902], ["Si", 0.5, 0.1667, 0.4902], ["Si", 0.6667, 0.5, 0.4902], ["Si", 0.8333, 0.8333, 0.4902], ["Si", 0.6667, 1.0, 0.4902], ["Si", 0.8333, 0.3333, 0.4902], ["Si", 0.0, 0.6667, 0.4902], ["Si", 0.0, 0.1667, 0.4902], ["C", 0.1667, 0.6667, 0.4763], ["C", 0.3333, 0.0, 0.4763], ["C", 0.1667, 0.1667, 0.4763], ["C", 0.3333, 0.5, 0.4763], ["C", 0.5, 0.8333, 0.4763], ["C", 0.5, 0.3333, 0.4763], ["C", 0.6667, 0.6667, 0.4763], ["C", 0.8333, 0.0, 0.4763], ["C", 0.6667, 0.1667, 0.4763], ["C", 0.8333, 0.5, 0.4763], ["C", 0.0, 0.8333, 0.4763], ["C", 0.0, 0.3333, 0.4763], ["Si", 0.1667, 0.6667, 0.435], ["Si", 0.3333, 0.0, 0.435], ["Si", 0.1667, 0.1667, 0.435], ["Si", 0.3333, 0.5, 0.435], ["Si", 0.5, 0.8333, 0.435], ["Si", 0.5, 0.3333, 0.435], ["Si", 0.6667, 0.6667, 0.435], ["Si", 0.8333, 0.0, 0.435], ["Si", 0.6667, 0.1667, 0.435], ["Si", 0.8333, 0.5, 0.435], ["Si", 0.0, 0.8333, 0.435], ["Si", 0.0, 0.3333, 0.435], ["C", 1.0, 0.5, 0.4213], ["C", 0.1667, 0.8333, 0.4213], ["C", 0.0, 0.0, 0.4213], ["C", 0.1667, 0.3333, 0.4213], ["C", 0.3333, 0.6667, 0.4213], ["C", 0.3333, 0.1667, 0.4213], ["C", 0.5, 0.5, 0.4213], ["C", 0.6667, 0.8333, 0.4213], ["C", 0.5, 1.0, 0.4213], ["C", 0.6667, 0.3333, 0.4213], ["C", 0.8333, 0.6667, 0.4213], ["C", 0.8333, 0.1667, 0.4213], ["Si", 1.0, 0.5, 0.3798], ["Si", 0.1667, 0.8333, 0.3798], ["Si", 0.0, 0.0, 0.3798], ["Si", 0.1667, 0.3333, 0.3798], ["Si", 0.3333, 0.6667, 0.3798], ["Si", 0.3333, 0.1667, 0.3798], ["Si", 0.5, 0.5, 0.3798], ["Si", 0.6667, 0.8333, 0.3798], ["Si", 0.5, 1.0, 0.3798], ["Si", 0.6667, 0.3333, 0.3798], ["Si", 0.8333, 0.6667, 0.3798], ["Si", 0.8333, 0.1667, 0.3798], ["C", 0.1667, 0.6667, 0.366], ["C", 0.3333, 0.0, 0.366], ["C", 0.1667, 0.1667, 0.366], ["C", 0.3333, 0.5, 0.366], ["C", 0.5, 0.8333, 0.366], ["C", 0.5, 0.3333, 0.366], ["C", 0.6667, 0.6667, 0.366], ["C", 0.8333, 0.0, 0.366], ["C", 0.6667, 0.1667, 0.366], ["C", 0.8333, 0.5, 0.366], ["C", 0.0, 0.8333, 0.366], ["C", 0.0, 0.3333, 0.366], ["H", 0.1667, 0.6667, 0.3425], ["H", 0.3333, 0.0, 0.3425], ["H", 0.1667, 0.1667, 0.3425], ["H", 0.3333, 0.5, 0.3425], ["H", 0.5, 0.8333, 0.3425], ["H", 0.5, 0.3333, 0.3425], ["H", 0.6667, 0.6667, 0.3425], ["H", 0.8333, 0.0, 0.3425], ["H", 0.6667, 0.1667, 0.3425], ["H", 0.8333, 0.5, 0.3425], ["H", 0.0, 0.8333, 0.3425], ["H", 0.0, 0.3333, 0.3425], ["Si", 0.9983, 0.5, 0.0015], ["Si", 0.1725, 0.8382, 0.0008], ["Si", 0.0026, 0.0056, 0.9994], ["Si", 0.1642, 0.332, 0.0015], ["Si", 0.3247, 0.6629, 0.9999], ["Si", 0.3385, 0.1667, 0.9994], ["Si", 0.5016, 0.5022, 0.9986], ["Si", 0.6604, 0.8284, 0.9991], ["Si", 0.4991, 0.9988, 0.0015], ["Si", 0.6727, 0.3375, 0.0003], ["Si", 0.8375, 0.6665, 0.0], ["Si", 0.8292, 0.1658, 0.9993], ["C", 0.1644, 0.6678, 0.0146], ["C", 0.3357, 0.0018, 0.0151], ["C", 0.1704, 0.1684, 0.0137], ["C", 0.3331, 0.5005, 0.0131], ["C", 0.4959, 0.8294, 0.0136], ["C", 0.5033, 0.3367, 0.0125], ["C", 0.6688, 0.6678, 0.0128], ["C", 0.83, 0.9981, 0.0122], ["C", 0.6653, 0.1671, 0.014], ["C", 0.8346, 0.5014, 0.0152], ["C", 0.0029, 0.8375, 0.0127], ["C", 0.9969, 0.3316, 0.0144], ["Si", 0.1664, 0.667, 0.0556], ["Si", 0.3337, 0.0004, 0.0557], ["Si", 0.1675, 0.1668, 0.0551], ["Si", 0.3336, 0.5003, 0.055], ["Si", 0.4991, 0.8323, 0.0552], ["Si", 0.5006, 0.3341, 0.0546], ["Si", 0.667, 0.667, 0.0547], ["Si", 0.8325, 0.9995, 0.0545], ["Si", 0.6665, 0.167, 0.0553], ["Si", 0.8334, 0.5001, 0.0558], ["Si", 0.0005, 0.8342, 0.0548], ["Si", 0.9989, 0.3327, 0.0554], ["C", 0.1667, 0.5, 0.0688], ["C", 0.3333, 0.8333, 0.0688], ["C", 0.1667, 1.0, 0.0688], ["C", 0.3333, 0.3333, 0.0688], ["C", 0.5, 0.6667, 0.0688], ["C", 0.5, 0.1667, 0.0688], ["C", 0.6667, 0.5, 0.0688], ["C", 0.8333, 0.8333, 0.0688], ["C", 0.6667, 1.0, 0.0688], ["C", 0.8333, 0.3333, 0.0688], ["C", 0.0, 0.6667, 0.0688], ["C", 0.0, 0.1667, 0.0688], ["Si", 0.1667, 0.5, 0.1103], ["Si", 0.3333, 0.8333, 0.1103], ["Si", 0.1667, 1.0, 0.1103], ["Si", 0.3333, 0.3333, 0.1103], ["Si", 0.5, 0.6667, 0.1103], ["Si", 0.5, 0.1667, 0.1103], ["Si", 0.6667, 0.5, 0.1103], ["Si", 0.8333, 0.8333, 0.1103], ["Si", 0.6667, 1.0, 0.1103], ["Si", 0.8333, 0.3333, 0.1103], ["Si", 0.0, 0.6667, 0.1103], ["Si", 0.0, 0.1667, 0.1103], ["C", 0.1667, 0.6667, 0.1242], ["C", 0.3333, 0.0, 0.1242], ["C", 0.1667, 0.1667, 0.1242], ["C", 0.3333, 0.5, 0.1242], ["C", 0.5, 0.8333, 0.1242], ["C", 0.5, 0.3333, 0.1242], ["C", 0.6667, 0.6667, 0.1242], ["C", 0.8333, 0.0, 0.1242], ["C", 0.6667, 0.1667, 0.1242], ["C", 0.8333, 0.5, 0.1242], ["C", 0.0, 0.8333, 0.1242], ["C", 0.0, 0.3333, 0.1242], ["Si", 0.1667, 0.6667, 0.1655], ["Si", 0.3333, 0.0, 0.1655], ["Si", 0.1667, 0.1667, 0.1655], ["Si", 0.3333, 0.5, 0.1655], ["Si", 0.5, 0.8333, 0.1655], ["Si", 0.5, 0.3333, 0.1655], ["Si", 0.6667, 0.6667, 0.1655], ["Si", 0.8333, 0.0, 0.1655], ["Si", 0.6667, 0.1667, 0.1655], ["Si", 0.8333, 0.5, 0.1655], ["Si", 0.0, 0.8333, 0.1655], ["Si", 0.0, 0.3333, 0.1655], ["C", 1.0, 0.5, 0.1792], ["C", 0.1667, 0.8333, 0.1792], ["C", 0.0, 0.0, 0.1792], ["C", 0.1667, 0.3333, 0.1792], ["C", 0.3333, 0.6667, 0.1792], ["C", 0.3333, 0.1667, 0.1792], ["C", 0.5, 0.5, 0.1792], ["C", 0.6667, 0.8333, 0.1792], ["C", 0.5, 1.0, 0.1792], ["C", 0.6667, 0.3333, 0.1792], ["C", 0.8333, 0.6667, 0.1792], ["C", 0.8333, 0.1667, 0.1792], ["Si", 1.0, 0.5, 0.2207], ["Si", 0.1667, 0.8333, 0.2207], ["Si", 0.0, 0.0, 0.2207], ["Si", 0.1667, 0.3333, 0.2207], ["Si", 0.3333, 0.6667, 0.2207], ["Si", 0.3333, 0.1667, 0.2207], ["Si", 0.5, 0.5, 0.2207], ["Si", 0.6667, 0.8333, 0.2207], ["Si", 0.5, 1.0, 0.2207], ["Si", 0.6667, 0.3333, 0.2207], ["Si", 0.8333, 0.6667, 0.2207], ["Si", 0.8333, 0.1667, 0.2207], ["C", 0.1667, 0.6667, 0.2345], ["C", 0.3333, 0.0, 0.2345], ["C", 0.1667, 0.1667, 0.2345], ["C", 0.3333, 0.5, 0.2345], ["C", 0.5, 0.8333, 0.2345], ["C", 0.5, 0.3333, 0.2345], ["C", 0.6667, 0.6667, 0.2345], ["C", 0.8333, 0.0, 0.2345], ["C", 0.6667, 0.1667, 0.2345], ["C", 0.8333, 0.5, 0.2345], ["C", 0.0, 0.8333, 0.2345], ["C", 0.0, 0.3333, 0.2345], ["H", 0.1667, 0.6667, 0.258], ["H", 0.3333, 0.0, 0.258], ["H", 0.1667, 0.1667, 0.258], ["H", 0.3333, 0.5, 0.258], ["H", 0.5, 0.8333, 0.258], ["H", 0.5, 0.3333, 0.258], ["H", 0.6667, 0.6667, 0.258], ["H", 0.8333, 0.0, 0.258], ["H", 0.6667, 0.1667, 0.258], ["H", 0.8333, 0.5, 0.258], ["H", 0.0, 0.8333, 0.258], ["H", 0.0, 0.3333, 0.258], ["Be", 0.8743, 0.1631, 0.7618], ["Be", 0.8393, 0.9204, 0.7017], ["Be", 0.1028, 0.5703, 0.9047], ["Be", 0.5064, 0.0184, 0.6927], ["O", 0.4848, 0.9878, 0.7272], ["O", 0.2333, 0.1683, 0.7889], ["Be", 0.1333, 0.4692, 0.9525], ["Be", 0.7729, 0.9116, 0.7582], ["Be", 0.421, 0.5358, 0.6534], ["O", 0.6668, 0.5359, 0.7697], ["O", 0.0275, 0.5218, 0.7247], ["Be", 0.1964, 0.0503, 0.7655], ["O", 0.502, 0.5855, 0.8081], ["Be", 0.3437, 0.5443, 0.8028], ["Be", 0.545, 0.5551, 0.8381], ["Be", 0.033, 0.0088, 0.8425], ["Ba", 0.2221, 0.1925, 0.6828], ["O", 0.0136, 0.0289, 0.9639], ["O", 0.4952, 0.9896, 0.9651], ["Ba", 0.5336, 0.3417, 0.9147], ["Be", 0.7464, 0.5048, 0.8381], ["O", 0.3792, 0.6517, 0.6366], ["Be", 0.3317, 0.9988, 0.6494], ["O", 0.8399, 0.8055, 0.6827], ["O", 0.8844, 0.6842, 0.7299], ["O", 0.539, 0.0515, 0.8695], ["O", 0.2015, 0.8517, 0.9648], ["O", 0.3805, 0.0358, 0.9156], ["Be", 0.3219, 0.9654, 0.7256], ["Be", 0.043, 0.4231, 0.8571], ["O", 0.1778, 0.1572, 0.843], ["Be", 0.5684, 0.0102, 0.7555], ["Be", 0.8592, 0.6757, 0.6922], ["Be", 0.6168, 0.3304, 0.6939], ["O", 0.732, 0.8015, 0.7822], ["Be", 0.5316, 0.0535, 0.9044], ["Be", 0.5363, 0.4938, 0.7029], ["O", 0.503, 0.3282, 0.7155], ["O", 0.1945, 0.8035, 0.7267], ["O", 0.3025, 0.0898, 0.7401], ["O", 0.7068, 0.3517, 0.9643], ["O", 0.719, 0.6364, 0.8425], ["O", 0.9339, 0.3339, 0.8336], ["O", 0.9859, 0.1993, 0.7875], ["Be", 0.8594, 0.1673, 0.6695], ["O", 0.5536, 0.2481, 0.7713], ["O", 0.024, 0.535, 0.8748], ["Be", 0.5182, 0.1323, 0.797], ["O", 0.0298, 0.5168, 0.6375], ["O", 0.6964, 0.4995, 0.683], ["O", 0.0194, 0.6993, 0.6837], ["Be", 0.1546, 0.6221, 0.791], ["Be", 0.0201, 0.3456, 0.8046], ["Be", 0.4583, 0.2296, 0.7433], ["Ba", 0.6438, 0.9141, 0.82], ["O", 0.523, 0.4993, 0.6351], ["O", 0.4664, 0.9664, 0.7841], ["Be", 0.6352, 0.6405, 0.7862], ["O", 0.4201, 0.456, 0.8599], ["Be", 0.5782, 0.9214, 0.9479], ["Ba", 0.9989, 0.8414, 0.9244], ["O", 0.4427, 0.7241, 0.8678], ["Be", 0.3335, 0.8224, 0.789], ["O", 0.565, 0.917, 0.9149], ["Be", 0.663, 0.4041, 0.7827], ["O", 0.6925, 0.838, 0.6375], ["O", 0.3197, 0.6645, 0.7876], ["O", 0.144, 0.3299, 0.9656], ["O", 0.1938, 0.8349, 0.6357], ["Be", 0.6681, 0.9129, 0.6651], ["O", 0.8869, 0.9368, 0.7343], ["Be", 0.8629, 0.4856, 0.8854], ["O", 0.6707, 0.3468, 0.6348], ["Be", 0.8542, 0.7944, 0.841], ["O", 0.0005, 0.5003, 0.9652], ["O", 0.9088, 0.2796, 0.7394], ["O", 0.9846, 0.3162, 0.6807], ["O", 0.0703, 0.1827, 0.9148], ["Be", 0.8468, 0.8257, 0.6493], ["O", 0.3995, 0.4842, 0.6846], ["O", 0.0181, 0.8582, 0.83], ["O", 0.6202, 0.1909, 0.683], ["O", 0.5067, 0.5161, 0.9629], ["Ba", 0.8276, 0.1288, 0.8853], ["O", 0.5027, 0.6359, 0.9118], ["O", 0.0358, 0.4739, 0.7839], ["O", 0.0606, 0.899, 0.7706], ["Be", 0.0331, 0.6704, 0.7196], ["O", 0.1756, 0.7232, 0.9162], ["Be", 0.0736, 0.8354, 0.7998], ["O", 0.2399, 0.6965, 0.676], ["Be", 0.3637, 0.0255, 0.9487], ["Be", 0.4315, 0.5814, 0.8794], ["Be", 0.7147, 0.6112, 0.7401], ["Be", 0.2255, 0.7376, 0.9474], ["Be", 0.7822, 0.327, 0.8279], ["Ba", 0.2737, 0.8529, 0.8653], ["Be", 0.0707, 0.1781, 0.9475], ["Be", 0.6405, 0.1922, 0.6492], ["Be", 0.854, 0.5154, 0.9496], ["Be", 0.537, 0.6489, 0.9447], ["Be", 0.1432, 0.2402, 0.7948], ["Be", 0.5083, 0.7762, 0.8985], ["O", 0.4987, 0.0393, 0.635], ["O", 0.1252, 0.4552, 0.9195], ["Be", 0.3839, 0.7604, 0.6608], ["O", 0.983, 0.9734, 0.6371], ["O", 0.7201, 0.0242, 0.7617], ["O", 0.624, 0.8108, 0.9624], ["O", 0.8475, 0.5305, 0.9161], ["Be", 0.7274, 0.2287, 0.9479], ["O", 0.5191, 0.878, 0.6764], ["O", 0.8735, 0.938, 0.8548], ["Be", 0.9641, 0.3678, 0.7108], ["O", 0.1398, 0.3649, 0.8692], ["Be", 0.6823, 0.5038, 0.6488], ["O", 0.1778, 0.7712, 0.8011], ["O", 0.2886, 0.6457, 0.9637], ["O", 0.7621, 0.442, 0.8096], ["O", 0.7976, 0.1723, 0.6378], ["O", 0.5987, 0.6264, 0.724], ["Be", 0.5391, 0.1345, 0.8433], ["Be", 0.0999, 0.6703, 0.6572], ["Be", 0.9853, 0.4328, 0.7529], ["O", 0.7439, 0.4035, 0.8625], ["O", 0.2121, 0.3928, 0.8129], ["Be", 0.0649, 0.4026, 0.6529], ["Be", 0.2372, 0.3364, 0.8474], ["O", 0.8004, 0.0218, 0.6842], ["O", 0.8158, 0.6613, 0.6351], ["O", 0.3523, 0.1525, 0.9643], ["O", 0.8499, 0.652, 0.9648], ["Be", 0.1293, 0.3345, 0.9023], ["Ba", 0.3765, 0.6671, 0.7232], ["Be", 0.9482, 0.8384, 0.7456], ["O", 0.6552, 0.1701, 0.8195], ["Be", 0.2838, 0.1499, 0.8198], ["O", 0.3213, 0.1368, 0.6367], ["O", 0.3273, 0.9788, 0.6844], ["O", 0.1596, 0.3476, 0.6374], ["Be", 0.2039, 0.8095, 0.692], ["O", 0.406, 0.1187, 0.8252], ["O", 0.6722, 0.1967, 0.9173], ["O", 0.8097, 0.1616, 0.9636]]}, "structure_after_r2scan": {"lattice_angstrom": [[9.228, 5.328, 0.0], [-9.228, 5.328, 0.0], [0.0, 0.0, 45.635]], "sites_fractional": [["Si", 0.0057, 0.5034, 0.6008], ["Si", 0.1714, 0.8326, 0.5999], ["Si", 0.9997, 0.997, 0.6021], ["Si", 0.166, 0.3336, 0.6013], ["Si", 0.343, 0.6638, 0.6008], ["Si", 0.3314, 0.1622, 0.6011], ["Si", 0.505, 0.4986, 0.599], ["Si", 0.6715, 0.8354, 0.6014], ["Si", 0.4997, 0.0064, 0.5995], ["Si", 0.6683, 0.3362, 0.5989], ["Si", 0.8337, 0.667, 0.5993], ["Si", 0.828, 0.1666, 0.6016], ["C", 0.1735, 0.6659, 0.5872], ["C", 0.3326, 0.9994, 0.5854], ["C", 0.166, 0.1665, 0.5882], ["C", 0.3355, 0.4968, 0.5867], ["C", 0.5037, 0.837, 0.5883], ["C", 0.4991, 0.3304, 0.5863], ["C", 0.6678, 0.6687, 0.5859], ["C", 0.8351, 0.0029, 0.5876], ["C", 0.6674, 0.169, 0.5859], ["C", 0.8379, 0.5021, 0.5867], ["C", 0.0027, 0.8324, 0.5869], ["C", 0.9984, 0.3328, 0.5879], ["Si", 0.1681, 0.6664, 0.5456], ["Si", 0.3329, 0.9999, 0.5449], ["Si", 0.1662, 0.1665, 0.5461], ["Si", 0.3334, 0.4991, 0.5453], ["Si", 0.5007, 0.8341, 0.5459], ["Si", 0.4991, 0.3321, 0.5452], ["Si", 0.6668, 0.6675, 0.5451], ["Si", 0.8337, 0.0008, 0.546], ["Si", 0.6668, 0.167, 0.545], ["Si", 0.8346, 0.5005, 0.5453], ["Si", 0.0005, 0.8333, 0.5456], ["Si", 0.9992, 0.3327, 0.5459], ["C", 0.1667, 0.5, 0.5317], ["C", 0.3333, 0.8333, 0.5317], ["C", 0.1667, 1.0, 0.5317], ["C", 0.3333, 0.3333, 0.5317], ["C", 0.5, 0.6667, 0.5317], ["C", 0.5, 0.1667, 0.5317], ["C", 0.6667, 0.5, 0.5317], ["C", 0.8333, 0.8333, 0.5317], ["C", 0.6667, 1.0, 0.5317], ["C", 0.8333, 0.3333, 0.5317], ["C", 0.0, 0.6667, 0.5317], ["C", 0.0, 0.1667, 0.5317], ["Si", 0.1667, 0.5, 0.4902], ["Si", 0.3333, 0.8333, 0.4902], ["Si", 0.1667, 1.0, 0.4902], ["Si", 0.3333, 0.3333, 0.4902], ["Si", 0.5, 0.6667, 0.4902], ["Si", 0.5, 0.1667, 0.4902], ["Si", 0.6667, 0.5, 0.4902], ["Si", 0.8333, 0.8333, 0.4902], ["Si", 0.6667, 1.0, 0.4902], ["Si", 0.8333, 0.3333, 0.4902], ["Si", 0.0, 0.6667, 0.4902], ["Si", 0.0, 0.1667, 0.4902], ["C", 0.1667, 0.6667, 0.4763], ["C", 0.3333, 0.0, 0.4763], ["C", 0.1667, 0.1667, 0.4763], ["C", 0.3333, 0.5, 0.4763], ["C", 0.5, 0.8333, 0.4763], ["C", 0.5, 0.3333, 0.4763], ["C", 0.6667, 0.6667, 0.4763], ["C", 0.8333, 0.0, 0.4763], ["C", 0.6667, 0.1667, 0.4763], ["C", 0.8333, 0.5, 0.4763], ["C", 0.0, 0.8333, 0.4763], ["C", 0.0, 0.3333, 0.4763], ["Si", 0.1667, 0.6667, 0.435], ["Si", 0.3333, 0.0, 0.435], ["Si", 0.1667, 0.1667, 0.435], ["Si", 0.3333, 0.5, 0.435], ["Si", 0.5, 0.8333, 0.435], ["Si", 0.5, 0.3333, 0.435], ["Si", 0.6667, 0.6667, 0.435], ["Si", 0.8333, 0.0, 0.435], ["Si", 0.6667, 0.1667, 0.435], ["Si", 0.8333, 0.5, 0.435], ["Si", 0.0, 0.8333, 0.435], ["Si", 0.0, 0.3333, 0.435], ["C", 1.0, 0.5, 0.4213], ["C", 0.1667, 0.8333, 0.4213], ["C", 0.0, 0.0, 0.4213], ["C", 0.1667, 0.3333, 0.4213], ["C", 0.3333, 0.6667, 0.4213], ["C", 0.3333, 0.1667, 0.4213], ["C", 0.5, 0.5, 0.4213], ["C", 0.6667, 0.8333, 0.4213], ["C", 0.5, 1.0, 0.4213], ["C", 0.6667, 0.3333, 0.4213], ["C", 0.8333, 0.6667, 0.4213], ["C", 0.8333, 0.1667, 0.4213], ["Si", 1.0, 0.5, 0.3798], ["Si", 0.1667, 0.8333, 0.3798], ["Si", 0.0, 0.0, 0.3798], ["Si", 0.1667, 0.3333, 0.3798], ["Si", 0.3333, 0.6667, 0.3798], ["Si", 0.3333, 0.1667, 0.3798], ["Si", 0.5, 0.5, 0.3798], ["Si", 0.6667, 0.8333, 0.3798], ["Si", 0.5, 1.0, 0.3798], ["Si", 0.6667, 0.3333, 0.3798], ["Si", 0.8333, 0.6667, 0.3798], ["Si", 0.8333, 0.1667, 0.3798], ["C", 0.1667, 0.6667, 0.366], ["C", 0.3333, 0.0, 0.366], ["C", 0.1667, 0.1667, 0.366], ["C", 0.3333, 0.5, 0.366], ["C", 0.5, 0.8333, 0.366], ["C", 0.5, 0.3333, 0.366], ["C", 0.6667, 0.6667, 0.366], ["C", 0.8333, 0.0, 0.366], ["C", 0.6667, 0.1667, 0.366], ["C", 0.8333, 0.5, 0.366], ["C", 0.0, 0.8333, 0.366], ["C", 0.0, 0.3333, 0.366], ["H", 0.1667, 0.6667, 0.3425], ["H", 0.3333, 0.0, 0.3425], ["H", 0.1667, 0.1667, 0.3425], ["H", 0.3333, 0.5, 0.3425], ["H", 0.5, 0.8333, 0.3425], ["H", 0.5, 0.3333, 0.3425], ["H", 0.6667, 0.6667, 0.3425], ["H", 0.8333, 0.0, 0.3425], ["H", 0.6667, 0.1667, 0.3425], ["H", 0.8333, 0.5, 0.3425], ["H", 0.0, 0.8333, 0.3425], ["H", 0.0, 0.3333, 0.3425], ["Si", 0.9972, 0.499, 0.0015], ["Si", 0.171, 0.8367, 0.0009], ["Si", 0.0006, 0.0038, 0.9993], ["Si", 0.1628, 0.3305, 0.0014], ["Si", 0.3237, 0.6616, 1.0], ["Si", 0.3369, 0.1654, 0.9993], ["Si", 0.4998, 0.5003, 0.9986], ["Si", 0.6584, 0.827, 0.9991], ["Si", 0.4976, 0.998, 0.0016], ["Si", 0.671, 0.3361, 0.0003], ["Si", 0.8357, 0.6652, 0.9999], ["Si", 0.828, 0.1647, 0.9991], ["C", 0.1633, 0.6666, 0.0146], ["C", 0.3342, 0.0007, 0.015], ["C", 0.169, 0.167, 0.0135], ["C", 0.3318, 0.499, 0.0131], ["C", 0.4946, 0.8288, 0.0136], ["C", 0.5017, 0.3351, 0.0125], ["C", 0.6673, 0.6665, 0.0128], ["C", 0.8286, 0.9968, 0.0122], ["C", 0.6642, 0.1661, 0.014], ["C", 0.8333, 0.5002, 0.0151], ["C", 0.0014, 0.8361, 0.0126], ["C", 0.9961, 0.3307, 0.0143], ["Si", 0.1661, 0.6668, 0.0556], ["Si", 0.3335, 0.0003, 0.0557], ["Si", 0.1674, 0.1666, 0.055], ["Si", 0.3333, 0.5, 0.0549], ["Si", 0.4987, 0.8321, 0.0551], ["Si", 0.5003, 0.3337, 0.0546], ["Si", 0.6669, 0.6668, 0.0546], ["Si", 0.8321, 0.9991, 0.0545], ["Si", 0.6663, 0.1668, 0.0552], ["Si", 0.8332, 0.4999, 0.0557], ["Si", 0.0003, 0.834, 0.0547], ["Si", 0.9986, 0.3324, 0.0553], ["C", 0.1667, 0.5, 0.0688], ["C", 0.3333, 0.8333, 0.0688], ["C", 0.1667, 1.0, 0.0688], ["C", 0.3333, 0.3333, 0.0688], ["C", 0.5, 0.6667, 0.0688], ["C", 0.5, 0.1667, 0.0688], ["C", 0.6667, 0.5, 0.0688], ["C", 0.8333, 0.8333, 0.0688], ["C", 0.6667, 1.0, 0.0688], ["C", 0.8333, 0.3333, 0.0688], ["C", 0.0, 0.6667, 0.0688], ["C", 0.0, 0.1667, 0.0688], ["Si", 0.1667, 0.5, 0.1103], ["Si", 0.3333, 0.8333, 0.1103], ["Si", 0.1667, 1.0, 0.1103], ["Si", 0.3333, 0.3333, 0.1103], ["Si", 0.5, 0.6667, 0.1103], ["Si", 0.5, 0.1667, 0.1103], ["Si", 0.6667, 0.5, 0.1103], ["Si", 0.8333, 0.8333, 0.1103], ["Si", 0.6667, 1.0, 0.1103], ["Si", 0.8333, 0.3333, 0.1103], ["Si", 0.0, 0.6667, 0.1103], ["Si", 0.0, 0.1667, 0.1103], ["C", 0.1667, 0.6667, 0.1242], ["C", 0.3333, 0.0, 0.1242], ["C", 0.1667, 0.1667, 0.1242], ["C", 0.3333, 0.5, 0.1242], ["C", 0.5, 0.8333, 0.1242], ["C", 0.5, 0.3333, 0.1242], ["C", 0.6667, 0.6667, 0.1242], ["C", 0.8333, 0.0, 0.1242], ["C", 0.6667, 0.1667, 0.1242], ["C", 0.8333, 0.5, 0.1242], ["C", 0.0, 0.8333, 0.1242], ["C", 0.0, 0.3333, 0.1242], ["Si", 0.1667, 0.6667, 0.1655], ["Si", 0.3333, 0.0, 0.1655], ["Si", 0.1667, 0.1667, 0.1655], ["Si", 0.3333, 0.5, 0.1655], ["Si", 0.5, 0.8333, 0.1655], ["Si", 0.5, 0.3333, 0.1655], ["Si", 0.6667, 0.6667, 0.1655], ["Si", 0.8333, 0.0, 0.1655], ["Si", 0.6667, 0.1667, 0.1655], ["Si", 0.8333, 0.5, 0.1655], ["Si", 0.0, 0.8333, 0.1655], ["Si", 0.0, 0.3333, 0.1655], ["C", 1.0, 0.5, 0.1792], ["C", 0.1667, 0.8333, 0.1792], ["C", 0.0, 0.0, 0.1792], ["C", 0.1667, 0.3333, 0.1792], ["C", 0.3333, 0.6667, 0.1792], ["C", 0.3333, 0.1667, 0.1792], ["C", 0.5, 0.5, 0.1792], ["C", 0.6667, 0.8333, 0.1792], ["C", 0.5, 1.0, 0.1792], ["C", 0.6667, 0.3333, 0.1792], ["C", 0.8333, 0.6667, 0.1792], ["C", 0.8333, 0.1667, 0.1792], ["Si", 1.0, 0.5, 0.2207], ["Si", 0.1667, 0.8333, 0.2207], ["Si", 0.0, 0.0, 0.2207], ["Si", 0.1667, 0.3333, 0.2207], ["Si", 0.3333, 0.6667, 0.2207], ["Si", 0.3333, 0.1667, 0.2207], ["Si", 0.5, 0.5, 0.2207], ["Si", 0.6667, 0.8333, 0.2207], ["Si", 0.5, 1.0, 0.2207], ["Si", 0.6667, 0.3333, 0.2207], ["Si", 0.8333, 0.6667, 0.2207], ["Si", 0.8333, 0.1667, 0.2207], ["C", 0.1667, 0.6667, 0.2345], ["C", 0.3333, 0.0, 0.2345], ["C", 0.1667, 0.1667, 0.2345], ["C", 0.3333, 0.5, 0.2345], ["C", 0.5, 0.8333, 0.2345], ["C", 0.5, 0.3333, 0.2345], ["C", 0.6667, 0.6667, 0.2345], ["C", 0.8333, 0.0, 0.2345], ["C", 0.6667, 0.1667, 0.2345], ["C", 0.8333, 0.5, 0.2345], ["C", 0.0, 0.8333, 0.2345], ["C", 0.0, 0.3333, 0.2345], ["H", 0.1667, 0.6667, 0.258], ["H", 0.3333, 0.0, 0.258], ["H", 0.1667, 0.1667, 0.258], ["H", 0.3333, 0.5, 0.258], ["H", 0.5, 0.8333, 0.258], ["H", 0.5, 0.3333, 0.258], ["H", 0.6667, 0.6667, 0.258], ["H", 0.8333, 0.0, 0.258], ["H", 0.6667, 0.1667, 0.258], ["H", 0.8333, 0.5, 0.258], ["H", 0.0, 0.8333, 0.258], ["H", 0.0, 0.3333, 0.258], ["Be", 0.8704, 0.1573, 0.7616], ["Be", 0.8364, 0.9186, 0.7018], ["Be", 0.0949, 0.565, 0.905], ["Be", 0.504, 0.0173, 0.6927], ["O", 0.4811, 0.9875, 0.7273], ["O", 0.2285, 0.1655, 0.7888], ["Be", 0.1291, 0.4646, 0.9525], ["Be", 0.7654, 0.9064, 0.7583], ["Be", 0.4174, 0.5338, 0.6531], ["O", 0.6642, 0.531, 0.7694], ["O", 0.0221, 0.5175, 0.7246], ["Be", 0.1909, 0.0476, 0.7653], ["O", 0.4936, 0.5753, 0.8075], ["Be", 0.3361, 0.538, 0.8026], ["Be", 0.5363, 0.5482, 0.8378], ["Be", 0.0246, 0.0036, 0.8424], ["Ba", 0.218, 0.1899, 0.6815], ["O", 0.0102, 0.0248, 0.9637], ["O", 0.4925, 0.9884, 0.965], ["Ba", 0.5279, 0.338, 0.9158], ["Be", 0.7383, 0.4991, 0.8388], ["O", 0.3771, 0.6513, 0.6365], ["Be", 0.3301, 0.9971, 0.6491], ["O", 0.837, 0.8037, 0.6826], ["O", 0.8815, 0.6819, 0.7298], ["O", 0.5311, 0.0422, 0.8694], ["O", 0.2, 0.8487, 0.9647], ["O", 0.3726, 0.0286, 0.9156], ["Be", 0.3177, 0.9634, 0.7256], ["Be", 0.0353, 0.4184, 0.8572], ["O", 0.1696, 0.1525, 0.8427], ["Be", 0.5627, 0.0079, 0.7557], ["Be", 0.8565, 0.6735, 0.6917], ["Be", 0.6149, 0.3294, 0.6938], ["O", 0.7214, 0.7947, 0.782], ["Be", 0.524, 0.0474, 0.9045], ["Be", 0.5319, 0.4917, 0.7028], ["O", 0.5007, 0.3264, 0.7156], ["O", 0.1912, 0.801, 0.7266], ["O", 0.2972, 0.0871, 0.7399], ["O", 0.7044, 0.349, 0.9642], ["O", 0.7104, 0.6311, 0.8425], ["O", 0.9262, 0.3291, 0.8336], ["O", 0.9795, 0.1932, 0.7878], ["Be", 0.8585, 0.166, 0.6692], ["O", 0.5486, 0.2423, 0.7713], ["O", 0.0169, 0.5305, 0.875], ["Be", 0.5112, 0.1271, 0.7972], ["O", 0.0295, 0.5158, 0.6374], ["O", 0.6944, 0.4982, 0.683], ["O", 0.0173, 0.6978, 0.6836], ["Be", 0.1465, 0.6153, 0.7915], ["Be", 0.0124, 0.3399, 0.8047], ["Be", 0.4541, 0.2258, 0.7431], ["Ba", 0.6316, 0.9047, 0.8204], ["O", 0.5201, 0.4975, 0.6351], ["O", 0.4584, 0.9607, 0.7841], ["Be", 0.6283, 0.6331, 0.7859], ["O", 0.4119, 0.45, 0.8598], ["Be", 0.571, 0.9159, 0.948], ["Ba", 0.0025, 0.8392, 0.9253], ["O", 0.4352, 0.7169, 0.868], ["Be", 0.3246, 0.8167, 0.7889], ["O", 0.5574, 0.9108, 0.915], ["Be", 0.6577, 0.3985, 0.7827], ["O", 0.691, 0.8369, 0.6375], ["O", 0.3124, 0.6591, 0.788], ["O", 0.1418, 0.3267, 0.9654], ["O", 0.1935, 0.8332, 0.6356], ["Be", 0.6657, 0.9112, 0.665], ["O", 0.8815, 0.933, 0.7347], ["Be", 0.8559, 0.4807, 0.8857], ["O", 0.669, 0.3456, 0.6349], ["Be", 0.8457, 0.789, 0.841], ["O", 0.999, 0.4989, 0.9651], ["O", 0.9113, 0.2742, 0.7389], ["O", 0.9851, 0.3148, 0.6804], ["O", 0.0634, 0.1778, 0.9148], ["Be", 0.845, 0.8248, 0.6492], ["O", 0.3962, 0.4837, 0.6846], ["O", 0.0106, 0.8527, 0.8304], ["O", 0.6175, 0.1896, 0.683], ["O", 0.5034, 0.5119, 0.9629], ["Ba", 0.8201, 0.1226, 0.8855], ["O", 0.4987, 0.6311, 0.9119], ["O", 0.0277, 0.4672, 0.7839], ["O", 0.0556, 0.8955, 0.771], ["Be", 0.0297, 0.6671, 0.7195], ["O", 0.1727, 0.7185, 0.9163], ["Be", 0.0663, 0.8292, 0.8002], ["O", 0.2377, 0.694, 0.6763], ["Be", 0.361, 0.0222, 0.949], ["Be", 0.426, 0.5754, 0.8797], ["Be", 0.7118, 0.6069, 0.7397], ["Be", 0.2232, 0.7334, 0.9476], ["Be", 0.7741, 0.3205, 0.8279], ["Ba", 0.2649, 0.8468, 0.8659], ["Be", 0.0664, 0.1742, 0.9477], ["Be", 0.6374, 0.191, 0.6491], ["Be", 0.8511, 0.5125, 0.95], ["Be", 0.5309, 0.6448, 0.9452], ["Be", 0.1353, 0.2332, 0.7959], ["Be", 0.5008, 0.7699, 0.8987], ["O", 0.4972, 0.0383, 0.6349], ["O", 0.1212, 0.4514, 0.9194], ["Be", 0.3816, 0.7585, 0.6608], ["O", 0.9825, 0.9724, 0.6372], ["O", 0.714, 0.0206, 0.7617], ["O", 0.6184, 0.8071, 0.9625], ["O", 0.8447, 0.5259, 0.9165], ["Be", 0.7234, 0.2249, 0.9479], ["O", 0.5168, 0.8754, 0.6768], ["O", 0.8636, 0.9344, 0.8537], ["Be", 0.9633, 0.3645, 0.7105], ["O", 0.1311, 0.3591, 0.8693], ["Be", 0.6807, 0.5024, 0.6487], ["O", 0.1694, 0.7646, 0.8015], ["O", 0.2878, 0.6431, 0.9637], ["O", 0.7524, 0.4354, 0.8102], ["O", 0.7969, 0.1706, 0.6376], ["O", 0.5961, 0.6237, 0.724], ["Be", 0.5316, 0.1277, 0.8436], ["Be", 0.099, 0.669, 0.657], ["Be", 0.981, 0.4273, 0.7526], ["O", 0.7348, 0.3986, 0.8633], ["O", 0.2043, 0.3878, 0.8132], ["Be", 0.0654, 0.4021, 0.6526], ["Be", 0.2295, 0.3319, 0.8476], ["O", 0.7981, 0.0203, 0.6842], ["O", 0.8141, 0.66, 0.6351], ["O", 0.3502, 0.1506, 0.9641], ["O", 0.8483, 0.6504, 0.9647], ["Be", 0.1231, 0.3295, 0.9024], ["Ba", 0.378, 0.6682, 0.723], ["Be", 0.9437, 0.8348, 0.7458], ["O", 0.6479, 0.1636, 0.8198], ["Be", 0.2781, 0.146, 0.8197], ["O", 0.3201, 0.1355, 0.6366], ["O", 0.3242, 0.9763, 0.6842], ["O", 0.1605, 0.3472, 0.6372], ["Be", 0.2013, 0.8075, 0.6919], ["O", 0.3988, 0.1127, 0.8254], ["O", 0.6654, 0.1905, 0.9174], ["O", 0.8083, 0.1599, 0.9634]]}, "definitions": "The barrier for holes is the channel's valence edge less the insulator's, and that for electrons is the insulator's conduction edge less the channel's. By our own rule, the glass's valence edge passes over one filled level for every 20 anions, which in oxides usually puts it 0.2 to 0.7 eV under the highest, and with nitrogen can put it further. Its conduction edge passes over up to as many empty levels that are spread over fewer than ten atoms.", "run_times": ["r²SCAN and HSE06 on the channel's crystal (8 atoms): 8 s on 16 vCPUs (Intel Xeon).", "melt, quench and vibrations of the glass with PET-MAD, 6 runs (142 atoms): 3,108 to 4,304 s each on 4 vCPUs (AMD EPYC).", "r²SCAN relaxation of the glass in the DFT code, 6 runs (142 atoms): 207 to 652 s each on 16 vCPUs (Intel Xeon).", "levels of the glass in the DFT code, once with HSE06 and twice with dielectric-dependent PBE0, 6 runs (142 atoms): 235 to 383 s each on 16 vCPUs (Intel Xeon).", "melt and quench of the insulator on the channel with PET-MAD, 10 runs (312 atoms): 708 to 2,829 s each on 16 vCPUs (AMD EPYC, Intel Xeon).", "r²SCAN relaxation of the stack in the DFT code, 10 runs (408 atoms): 236 to 445 s each on 16 vCPUs (Intel Xeon)."]}